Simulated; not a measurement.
{"series": "Guests put into the same voids of amorphous Ti₄₂Si₈N₅₀, in which only the guest changes", "guest": "Bi", "host": "amorphous Ti₄₂Si₈N₅₀", "what": "One extra Bi atom, put in turn into each cell's roomiest void and the roomiest that lies 4.5 Å or more from that, and the lowest way that was found out of the place in which it comes to rest. That can be the site of a host atom, which it has pushed away. These are single hops, often uphill or with neighbours moving too, and not a path across the film.", "method": "Plane-wave PAW DFT in our DFT code, in neutral cells at the host's own lattice, with a Gaussian smearing of 0.1 eV and no vibrational terms. r²SCAN relaxed the atoms to about 0.025 eV/Å, and ran climbing-image elastic bands to 0.06, at the one k-point (¼, ¼, ¼) and without the program's default test that a top has only one unstable direction. Its energies are single points with a search for lower electronic states, on a shifted 2×2×2 mesh, with a smooth cutoff centred on 510 eV, and are extrapolated to no smearing. PBEsol and RPBE have the same structures, scaled to the host's volume in that functional, with no relaxation or search of their own, so a very low barrier can come out negative. They start from r²SCAN's state, or for a foreign guest from V to Ni afresh, with a moment on it.", "search": "The learned potential PET-MAD-S 1.6 let the guest fall, up to six times, to any lower state that it found within 2 Å or behind a barrier under 0.3 eV. It then pulled it in up to 16 directions until it rested in a well 2 Å or more away, and relaxed up to six of those paths. r²SCAN ran up to four of the lowest. From r²SCAN's start, another learned potential then made bands to up to 32 points around the guest, and r²SCAN ran up to three of the lowest. Where r²SCAN met a lower start, both searches proposed again from there, for up to six rounds in all. r²SCAN's lowest band from the last start that moves the guest 1.8 Å or more is given, with any that ends in a well preferred. In 1 of the voids a like guest's result pointed to a much lower path or site, so its path, or its whole structure with this guest in its place, was tried too, with more rounds from any lower start. ", "definitions": "The solution energy is the cell's with the guest, less the host's and that of an atom of the guest's element. Where the host relaxed to a lower state once the guest was taken out, that state is the reference (host_settled_by_eV). The barrier is the path's top over its start, and the top over the element is the sum of those two. Any settling of the glass along the path counts in its top and end. Where the guest's resting place includes the chief moves of a still lower state, which the same cell reached once a guest was taken out in another run, that one is the reference (host_settled_in_another_run_by_eV). An element's reference is its crystal, relaxed in each functional: rhombohedral Bi. A rate is (kT/h) exp(−barrier/kT), with that prefactor assumed, for a guest that is already at the start. It ignores the hop back, and so is no rate of diffusion. Neighbours lie within 0.45 Å of the sum of the two covalent radii. Charges and volumes are Bader's, and are null where the program warned of unstable basins at or beside the guest, and for Be, whose charges proved erratic. Moments are Hirshfeld's, and in a host that is otherwise no magnet a small one on the cell alone may be an artefact. atoms_near lists those within 3.6 Å of the guest, by their x, y and z from it in Å. band is at the one k-point, and gives each image's distance of the guest from its start in Å, and its energy in eV. Of the other bands, an unfinished one was usually stopped as too high, so its top is no saddle, and one to no well ends under 0.05 eV below its top. band's_warnings are the program's own codes. estimated_change_at_a_relaxed_volume_eV comes from the pressures and the bulk modulus, and isn't included in any value.", "lab_check": "This missed its check. It rests on three loose measurements of Cu's activation energy, with a mark of 25% on average. The last probably includes the energy of solution, and our mean top over the element is 58% under it. We found no value that we could use for amorphous Ta–N, Ta–Si–N, Ti–Si–N, W–N or a carbide. In 32 scored cases in metallic glasses the same barrier was on average 53% off, and too low in all. So these single hops' barriers and rates shouldn't be taken for those of long-range diffusion. No solution energy was checked.", "known_errors": "Sites differ, so in nitrides and carbides a case's mean solution energy has a standard error of about 0.24 eV (34% of its typical size), and its mean barrier one of 0.23 eV (18%). In other hosts those are 0.16 eV (26%) and 0.18 eV (16%). A missed path leaves a barrier too high, and a missed site leaves a solution energy too high and usually its barrier too low. A settling of the glass that no run exposed counts as binding, and leaves a solution energy too low. The later rounds of the search lowered the first round's top by over 0.1 eV in 161 of 791 voids. In 5% of hops the motion across the top is chiefly the host's, so the barrier of the guest's own step may differ. In 15 cases, a search twice as hard from another seed moved 90 solution energies by a mean of 0.24 eV (31% of their mean size): 22 down and 14 up by over 0.1 eV, and at worst by 2.0. It moved 88 barriers by a mean of 0.29 eV (22% of their mean size): 22 down and 24 up by over 0.1 eV, and at worst by 2.5. It moved those 15 cases' mean barriers by a mean of 0.16 eV (12% of their mean size). Going from the one k-point to the mesh moved 1309 barriers of voids and vacancies by a mean of 0.05 eV (5% of their mean size), and a 3×3×3 mesh then moved 16 voids' barriers by a mean of 0.02 eV (1% of their mean size). VASP's r²SCAN, on the same structures, differed from 23 barriers by a mean of 0.005 eV (0.5% of their mean size). The test of a top's order left 13 voids' barriers unchanged, 12 of them in metallic glasses. Three more, in trial cells of nitrides, gave no comparison, as the repeat found a lower start. No larger cell was tried.", "the_host": {"cells": "3 periodic cells with no surface, chosen from four or five for a low energy and no strong Bragg peak, though so small a cell can be partly ordered or demixed. Learned potentials quenched them from the melt (NEP89, under 1 GPa, at about 100 and 400 K/ps; PET-MAD-S 1.6 at about 200 K/ps), with springs to keep hot anions from pairing. The learned PET-MAD-S 1.6 annealed each briefly and kept whichever of 560 or more local disturbances, swaps of unlike atoms among them, lowered it, and r²SCAN relaxed it to about zero stress. Such a glass can still settle further, and a deposited film can be more porous, less pure or crystalline.", "atoms_in_a_cell": {"N": 60, "Si": 10, "Ti": 50}, "in_r²SCAN_without_spin": {"density_g_cm3": 4.37, "one_cell's_rough_bulk_modulus_GPa": 180, "states_at_the_Fermi_level_per_eV_and_atom": 0.34, "mean_Bader_charges_e": {"N": -1.82, "Si": 1.97, "Ti": 1.79}}}, "over_the_voids": {"solution_energy_eV": {"count": 6, "mean": {"PBEsol": 0.51, "RPBE": 1.29}, "r²SCAN's_range": [2.08], "r²SCAN's_standard_error": 0.36, "methods'_agreement_beyond_0.05_eV": {"on_each_member's_sign": {"agree": 4, "disagree": 2}, "on_each_pair's_order": {"agree": 13, "disagree": 2}}}, "barrier_eV": {"count": 6, "mean": {"r²SCAN": 3.03, "PBEsol": 2.8, "RPBE": 2.68}, "r²SCAN's_range": [1.57, 3.86], "r²SCAN's_standard_error": 0.36, "methods'_agreement_beyond_0.05_eV": {"on_each_member's_sign": {"agree": 6, "disagree": 0}, "on_each_pair's_order": {"agree": 13, "disagree": 1, "too_close_to_tell": 1}}}, "top_over_the_element_eV": {"count": 6, "mean": {"r²SCAN": 4.05, "PBEsol": 3.32, "RPBE": 3.98}, "r²SCAN's_range": [1.82, 5.41], "r²SCAN's_standard_error": 0.52, "methods'_agreement_beyond_0.05_eV": {"on_each_member's_sign": {"agree": 6, "disagree": 0}, "on_each_pair's_order": {"agree": 13, "disagree": 2}}}}, "voids": [{"cell": 1, "doubts": ["Some of these results are doubtful; see the notes after them."], "solution_energy_eV": {"r²SCAN": 1.07, "PBEsol": 0.45, "RPBE": 1.61}, "barrier_eV": {"r²SCAN": 2.8, "PBEsol": 2.72, "RPBE": 2.39}, "top_over_the_element_eV": {"r²SCAN": 3.87, "PBEsol": 3.17, "RPBE": 4.0}, "end_over_start_eV": {"r²SCAN": 2.45, "PBEsol": 2.33, "RPBE": 1.92}, "log10_of_the_hop's_rate_per_s": {"100 °C": {"r²SCAN": -25.0, "PBEsol": -23.8, "RPBE": -19.4, "spread": 5.6}, "400 °C": {"r²SCAN": -7.8, "PBEsol": -7.2, "RPBE": -4.8, "spread": 3.0}}, "in_r²SCAN": {"start's_distance_from_the_void_Å": 1.6, "at_the_start": {"neighbours": {"Ti": {"count": 5, "shortest_Å": 2.86, "mean_Å": 3.07}}, "charge_e": -0.56, "volume_Å³": 34.4, "moment_μB": 0.0, "cell's_moment_μB": 0.3}, "host_atoms_displaced_over_1_Å_at_the_start": {"N": 5, "Ti": 1}, "rise_in_the_cell's_pressure_on_insertion_GPa": 0.1, "estimated_change_at_a_relaxed_volume_eV": {"solution_energy": 0.0, "barrier": -0.12}, "at_the_top": {"neighbours": {"Ti": {"count": 5, "shortest_Å": 2.83, "mean_Å": 3.19}}, "charge_e": -0.66, "volume_Å³": 38.6, "moment_μB": 0.0, "cell's_moment_μB": 0.0, "atoms_near": "Ti 0.30 -2.52 -1.26; N 1.49 1.38 2.12; N -2.64 0.68 -1.23; Ti -2.28 -1.20 -1.72; N -0.44 -3.14 0.47; N -1.25 2.85 0.85; Ti 1.23 -2.60 1.52; N 1.59 -1.46 -2.54; Ti 0.11 0.55 3.31; Ti -1.55 1.51 -2.67"}, "moving_most_across_the_top": "N, 4.1 Å from the guest", "at_the_end": {"neighbours": {"Ti": {"count": 8, "shortest_Å": 2.81, "mean_Å": 3.11}}, "charge_e": -0.81, "volume_Å³": 35.1, "moment_μB": 0.0, "cell's_moment_μB": 0.5}, "jump_Å": 2.27, "neighbours_left_behind": 3, "other_atoms_that_moved_over_1_Å": ["N 2.6", "Ti 1.9", "N 1.4"], "band": [[0.0, 0.0], [0.4, 0.08], [0.6, 0.55], [0.6, 2.17], [0.6, 1.88], [0.6, 1.77], [0.8, 2.44], [0.9, 2.76], [0.9, 2.38], [1.3, 2.26], [2.3, 2.48]], "band's_warnings": ["neb_end_point"], "moved_with_spin": false, "rise_in_the_cell's_pressure_from_start_to_top_GPa": 2.24}, "notes_on_the_results": {"doubts": ["The motion across the top is chiefly that of other atoms, so the barrier of the hopping atom's own step may differ."]}}, {"cell": 1, "solution_energy_eV": {"r²SCAN": 1.91, "PBEsol": 1.22, "RPBE": 2.26}, "barrier_eV": {"r²SCAN": 3.5, "PBEsol": 3.08, "RPBE": 3.01}, "top_over_the_element_eV": {"r²SCAN": 5.41, "PBEsol": 4.3, "RPBE": 5.27}, "end_over_start_eV": {"r²SCAN": 2.24, "PBEsol": 1.63, "RPBE": 1.72}, "log10_of_the_hop's_rate_per_s": {"100 °C": {"r²SCAN": -34.4, "PBEsol": -28.7, "RPBE": -27.8, "spread": 6.6}, "400 °C": {"r²SCAN": -13.1, "PBEsol": -9.9, "RPBE": -9.4, "spread": 3.7}}, "in_r²SCAN": {"start's_distance_from_the_void_Å": 0.8, "at_the_start": {"neighbours": {"N": {"count": 1, "shortest_Å": 2.5, "mean_Å": 2.5}, "Ti": {"count": 7, "shortest_Å": 2.81, "mean_Å": 3.12}}, "charge_e": 0.23, "volume_Å³": 24.9, "moment_μB": 0.1, "cell's_moment_μB": 0.1, "atoms_near": "N 1.29 -1.23 1.76; N -1.65 1.00 -1.83; N -2.39 -1.31 -0.56; Ti -0.91 2.12 1.61; Ti 2.33 -1.58 -0.06; Ti -1.36 -0.93 -2.30; N 1.28 1.94 1.78; Ti -3.25 0.42 -0.23; N 2.66 -0.57 -1.84; Ti -0.04 -2.88 1.58; Ti 1.45 0.28 2.94; N 1.38 2.11 -2.13; N -1.42 -1.72 2.43; Si -1.38 -0.07 3.00; N -0.25 3.44 0.01; Si 2.73 1.15 -1.79; N -2.68 2.10 0.67; Ti 1.35 -1.64 -2.80"}, "host_atoms_displaced_over_1_Å_at_the_start": {"N": 1, "Ti": 1}, "rise_in_the_cell's_pressure_on_insertion_GPa": 0.67, "estimated_change_at_a_relaxed_volume_eV": {"solution_energy": -0.01, "barrier": -0.21}, "at_the_top": {"neighbours": {"N": {"count": 3, "shortest_Å": 2.25, "mean_Å": 2.46}, "Si": {"count": 1, "shortest_Å": 2.9, "mean_Å": 2.9}, "Ti": {"count": 6, "shortest_Å": 2.78, "mean_Å": 3.11}}, "charge_e": 0.29, "volume_Å³": 27.7, "moment_μB": 0.0, "cell's_moment_μB": 0.9}, "moving_most_across_the_top": "the guest", "at_the_end": {"neighbours": {"N": {"count": 2, "shortest_Å": 2.4, "mean_Å": 2.44}, "Ti": {"count": 6, "shortest_Å": 2.69, "mean_Å": 3.07}}, "charge_e": 0.15, "volume_Å³": 25.6, "moment_μB": 0.0, "cell's_moment_μB": 0.1}, "jump_Å": 3.95, "neighbours_left_behind": 5, "other_atoms_that_moved_over_1_Å": ["Ti 2.3", "N 1.8", "N 1.4", "Ti 1.3"], "band": [[0.0, 0.0], [0.1, 1.09], [0.1, 1.08], [1.6, 1.69], [1.8, 1.79], [1.8, 1.93], [2.1, 2.94], [2.3, 3.5], [3.6, 2.43], [3.9, 2.22], [4.0, 2.16]], "other_bands'_tops_eV": ["4.94 (unfinished)", "5.72 (unfinished)"], "moved_with_spin": false, "rise_in_the_cell's_pressure_from_start_to_top_GPa": 2.4}}, {"cell": 2, "solution_energy_eV": {"r²SCAN": 0.25, "PBEsol": -0.3, "RPBE": 0.37}, "barrier_eV": {"r²SCAN": 1.57, "PBEsol": 1.45, "RPBE": 1.38}, "top_over_the_element_eV": {"r²SCAN": 1.82, "PBEsol": 1.15, "RPBE": 1.75}, "end_over_start_eV": {"r²SCAN": 1.17, "PBEsol": 1.01, "RPBE": 0.92}, "log10_of_the_hop's_rate_per_s": {"100 °C": {"r²SCAN": -8.3, "PBEsol": -6.7, "RPBE": -5.7, "spread": 2.6}, "400 °C": {"r²SCAN": 1.4, "PBEsol": 2.3, "RPBE": 2.8, "spread": 1.4}}, "host_settled_in_another_run_by_eV": {"r²SCAN": 0.22}, "in_r²SCAN": {"start's_distance_from_the_void_Å": 1.0, "at_the_start": {"neighbours": {"Si": {"count": 1, "shortest_Å": 2.71, "mean_Å": 2.71}, "Ti": {"count": 3, "shortest_Å": 2.77, "mean_Å": 2.98}}, "charge_e": 0.05, "volume_Å³": 26.9, "moment_μB": 0.0, "atoms_near": "Si -2.47 0.90 -0.67; N -0.69 -1.27 -2.36; Ti -0.45 -2.65 -0.67; N 1.68 -2.21 -0.38; Ti 0.72 2.84 0.20; Si 1.85 0.93 -2.24; Si -0.99 1.85 2.26; N 0.81 -0.88 3.00; Ti 1.85 0.83 2.53; Si -2.78 0.47 1.63; N -1.87 2.60 -0.75; N 2.35 2.11 -1.09; N 0.41 1.62 -2.96; N 3.20 -0.02 1.37"}, "host_atoms_displaced_over_1_Å_at_the_start": {"Si": 1, "Ti": 1}, "rise_in_the_cell's_pressure_on_insertion_GPa": 1.54, "estimated_change_at_a_relaxed_volume_eV": {"solution_energy": -0.06, "barrier": -0.07}, "at_the_top": {"neighbours": {"N": {"count": 1, "shortest_Å": 2.53, "mean_Å": 2.53}, "Si": {"count": 2, "shortest_Å": 2.69, "mean_Å": 2.77}, "Ti": {"count": 4, "shortest_Å": 2.83, "mean_Å": 3.13}}, "charge_e": null, "moment_μB": 0.0, "atoms_near": "N 0.80 -1.29 -2.02; Si -1.32 0.44 2.30; Ti 1.07 -2.61 -0.27; Si -1.60 1.94 -1.34; N -0.39 2.87 -0.48; Ti -1.17 -1.86 -2.10; Ti 0.49 0.30 -3.18; Si 0.53 1.86 2.61; N -1.08 -3.08 -0.50; Si -1.39 -1.81 2.54; Ti -3.34 0.13 -0.82; N 1.87 1.63 -2.59"}, "moving_most_across_the_top": "the guest", "at_the_end": {"neighbours": {"Si": {"count": 2, "shortest_Å": 2.81, "mean_Å": 2.89}, "Ti": {"count": 3, "shortest_Å": 2.9, "mean_Å": 2.99}}, "charge_e": -0.22, "volume_Å³": 32.2, "moment_μB": 0.0, "cell's_moment_μB": 0.6}, "jump_Å": 2.08, "neighbours_left_behind": 3, "other_atoms_that_moved_over_1_Å": ["Si 1.8", "Si 1.1"], "band": [[0.0, 0.0], [0.2, 0.53], [0.5, 0.97], [1.0, 1.44], [1.5, 1.64], [2.0, 1.58], [2.1, 1.24]], "other_bands'_tops_eV": ["4.43 (unfinished)"], "moved_with_spin": false, "rise_in_the_cell's_pressure_from_start_to_top_GPa": 0.76}}, {"cell": 2, "solution_energy_eV": {"PBEsol": -0.49, "RPBE": 0.17}, "barrier_eV": {"r²SCAN": 3.8, "PBEsol": 3.27, "RPBE": 3.39}, "top_over_the_element_eV": {"PBEsol": 2.78, "RPBE": 3.57}, "end_over_start_eV": {"r²SCAN": 2.4, "PBEsol": 1.72, "RPBE": 2.01}, "log10_of_the_hop's_rate_per_s": {"100 °C": {"r²SCAN": -38.5, "PBEsol": -31.3, "RPBE": -32.9, "spread": 7.2}, "400 °C": {"r²SCAN": -15.3, "PBEsol": -11.3, "RPBE": -12.3, "spread": 4.0}}, "in_r²SCAN": {"start's_distance_from_the_void_Å": 2.0, "at_the_start": {"neighbours": {"Ti": {"count": 6, "shortest_Å": 2.73, "mean_Å": 3.12}}, "charge_e": -0.76, "volume_Å³": 34.9, "moment_μB": 0.0, "atoms_near": "Ti 0.38 -2.47 1.09; Ti -2.73 0.43 -1.17; N -1.94 2.26 -0.66; Ti 2.92 -0.31 0.98; N 2.77 1.37 -0.35; N -1.60 0.03 -2.69; Ti -2.13 -0.52 2.28; N -0.58 -1.72 2.71; Ti 1.25 -2.32 -1.97; N 2.88 -1.35 -1.04; N 0.50 2.64 -2.02; N -3.30 -0.04 0.76; N 2.25 -2.03 1.58; Ti -0.18 2.22 2.61; Ti -1.22 2.00 -2.68; N -1.95 1.28 2.70"}, "host_atoms_displaced_over_1_Å_at_the_start": {"N": 8, "Ti": 4}, "rise_in_the_cell's_pressure_on_insertion_GPa": 1.13, "estimated_change_at_a_relaxed_volume_eV": {"solution_energy": -0.03, "barrier": -0.2}, "at_the_top": {"neighbours": {"N": {"count": 1, "shortest_Å": 2.63, "mean_Å": 2.63}, "Si": {"count": 2, "shortest_Å": 2.72, "mean_Å": 2.73}, "Ti": {"count": 5, "shortest_Å": 2.62, "mean_Å": 3.0}}, "charge_e": -0.3, "volume_Å³": 28.9, "moment_μB": 0.0, "cell's_moment_μB": 0.8, "atoms_near": "Ti -0.40 2.55 0.47; N 1.20 -2.34 -0.10; Si -2.69 -0.23 -0.29; Si -1.24 -1.34 -2.06; Ti 1.45 -1.49 -1.85; Ti 0.86 -1.70 2.19; N 0.51 1.74 2.34; N -0.70 -0.70 2.88; Si -0.98 0.99 2.86; Ti 0.76 1.94 -2.44; N 1.35 0.04 -3.06; N -2.13 2.56 -0.46; Ti -0.39 -3.42 0.39; N -2.14 -2.67 1.03"}, "moving_most_across_the_top": "the guest", "at_the_end": {"neighbours": {"N": {"count": 1, "shortest_Å": 2.41, "mean_Å": 2.41}, "Si": {"count": 2, "shortest_Å": 2.65, "mean_Å": 2.77}, "Ti": {"count": 5, "shortest_Å": 2.67, "mean_Å": 3.11}}, "charge_e": 0.05, "volume_Å³": 26.5, "moment_μB": 0.0, "cell's_moment_μB": 0.3}, "jump_Å": 5.28, "neighbours_left_behind": 5, "other_atoms_that_moved_over_1_Å": ["Si 2.8", "Ti 1.6"], "band": [[0.0, 0.0], [0.4, 0.37], [1.0, 0.49], [0.7, 0.56], [0.5, 0.79], [0.9, 1.07], [2.2, 1.91], [3.5, 3.65], [4.6, 3.96], [5.1, 3.18], [5.3, 2.66]], "moved_with_spin": false, "rise_in_the_cell's_pressure_from_start_to_top_GPa": 2.0}}, {"cell": 3, "solution_energy_eV": {"r²SCAN": 0.96, "PBEsol": 0.69, "RPBE": 1.3}, "barrier_eV": {"r²SCAN": 3.86, "PBEsol": 3.47, "RPBE": 3.35}, "top_over_the_element_eV": {"r²SCAN": 4.83, "PBEsol": 4.16, "RPBE": 4.65}, "end_over_start_eV": {"r²SCAN": 3.15, "PBEsol": 2.8, "RPBE": 2.7}, "log10_of_the_hop's_rate_per_s": {"100 °C": {"r²SCAN": -39.3, "PBEsol": -34.0, "RPBE": -32.3, "spread": 7.0}, "400 °C": {"r²SCAN": -15.8, "PBEsol": -12.9, "RPBE": -11.9, "spread": 3.9}}, "in_r²SCAN": {"start's_distance_from_the_void_Å": 1.4, "at_the_start": {"neighbours": {"Ti": {"count": 7, "shortest_Å": 2.6, "mean_Å": 2.91}}, "charge_e": -0.91, "volume_Å³": 29.7, "moment_μB": 0.0}, "host_atoms_displaced_over_1_Å_at_the_start": {"N": 1}, "rise_in_the_cell's_pressure_on_insertion_GPa": 2.33, "estimated_change_at_a_relaxed_volume_eV": {"solution_energy": -0.14, "barrier": -0.28}, "at_the_top": {"neighbours": {"N": {"count": 1, "shortest_Å": 2.48, "mean_Å": 2.48}, "Ti": {"count": 6, "shortest_Å": 2.51, "mean_Å": 2.93}}, "charge_e": -0.92, "volume_Å³": 34.4, "moment_μB": 0.0, "cell's_moment_μB": 0.5}, "moving_most_across_the_top": "the guest", "at_the_end": {"neighbours": {"N": {"count": 1, "shortest_Å": 2.47, "mean_Å": 2.47}, "Ti": {"count": 7, "shortest_Å": 2.54, "mean_Å": 2.75}}, "charge_e": -1.07, "volume_Å³": 29.6, "moment_μB": 0.0, "cell's_moment_μB": 0.1}, "jump_Å": 3.29, "neighbours_left_behind": 5, "other_atoms_that_moved_over_1_Å": ["N 3.0", "Ti 1.5", "N 1.1", "Ti 1.1", "Si 1.0"], "band": [[0.0, 0.0], [0.1, 1.24], [0.1, 1.39], [0.1, 1.53], [0.1, 1.63], [0.1, 1.34], [0.1, 1.4], [0.1, 1.09], [0.6, 1.64], [2.2, 3.84], [3.3, 3.15]], "other_bands'_tops_eV": ["5.77", "6.34 (unfinished)"], "moved_with_spin": false, "rise_in_the_cell's_pressure_from_start_to_top_GPa": 1.82}}, {"cell": 3, "solution_energy_eV": {"r²SCAN": 2.08, "PBEsol": 1.52, "RPBE": 2.05}, "end_over_start_eV": {"PBEsol": 0.14, "RPBE": -0.11}, "log10_of_the_hop's_rate_per_s": {"100 °C": {"r²SCAN": -22.7, "PBEsol": -25.4, "RPBE": -22.0, "spread": 3.4}, "400 °C": {"r²SCAN": -6.6, "PBEsol": -8.1, "RPBE": -6.2, "spread": 1.9}}, "in_r²SCAN": {"start's_distance_from_the_void_Å": 1.4, "at_the_start": {"neighbours": {"N": {"count": 2, "shortest_Å": 2.37, "mean_Å": 2.42}, "Si": {"count": 1, "shortest_Å": 2.9, "mean_Å": 2.9}, "Ti": {"count": 6, "shortest_Å": 2.82, "mean_Å": 3.05}}, "charge_e": null, "moment_μB": 0.0, "atoms_near": "N 0.05 1.11 2.09; N -0.05 -0.28 -2.45; Ti 2.02 0.40 1.93; Ti -1.05 1.96 -1.79; Ti -2.75 -0.31 -0.71; Ti 0.34 2.80 0.65; Si 1.12 -1.52 -2.20; N 0.60 -2.69 -1.04; N -2.72 0.68 1.21; Si -1.64 1.22 2.54; N 2.16 -1.46 2.15; Ti 1.72 -2.85 0.65; N -2.64 -2.16 0.16; Ti 2.03 2.24 -1.79; N 2.60 2.43 0.36"}, "host_atoms_displaced_over_1_Å_at_the_start": {"N": 1, "Si": 1}, "rise_in_the_cell's_pressure_on_insertion_GPa": 2.6, "estimated_change_at_a_relaxed_volume_eV": {"solution_energy": -0.17, "barrier": -0.22}, "at_the_top": {"neighbours": {"Ti": {"count": 6, "shortest_Å": 2.48, "mean_Å": 2.82}}, "charge_e": -0.72, "volume_Å³": 30.0, "moment_μB": 0.0}, "moving_most_across_the_top": "the guest", "at_the_end": {"neighbours": {"Si": {"count": 2, "shortest_Å": 2.53, "mean_Å": 2.74}, "Ti": {"count": 5, "shortest_Å": 2.67, "mean_Å": 2.83}}, "charge_e": -0.73, "volume_Å³": 27.3, "moment_μB": 0.0}, "jump_Å": 5.06, "neighbours_left_behind": 9, "other_atoms_that_moved_over_1_Å": ["Si 2.1", "N 1.8", "Si 1.6"], "band": [[0.0, 0.0], [1.1, 0.87], [1.5, 0.7], [1.8, 0.68], [1.8, 0.87], [1.8, 0.49], [2.1, 1.55], [3.0, 2.6], [4.2, 1.23], [4.8, 0.12], [5.1, -0.05]], "other_bands'_tops_eV": ["4.02", "4.02 (unfinished)"], "moved_with_spin": false, "rise_in_the_cell's_pressure_from_start_to_top_GPa": 1.41}}], "run_times": ["a search for paths on the learned potential PET-MAD-S 1.6 (121 atoms): 7,422 s on 16 vCPUs (AMD EPYC).", "r²SCAN relaxations and elastic bands in our DFT code, for a guest in a void, 10 runs (121 atoms): 26 to 68 s each on one H100.", "searches for saddles and their ends with a learned potential, and not DFT, 6 runs (121 atoms): 12 to 71 s each on one shared H100.", "searches for lower electronic states, and single points in r²SCAN, PBEsol and RPBE, in our DFT code, 8 runs (120 to 121 atoms): 34 to 167 s each on one H100.", "r²SCAN relaxation of an element's crystal in our DFT code (2 atoms): 18 s on 8 vCPUs (AMD EPYC).", "PBEsol relaxation of an element's crystal in our DFT code (2 atoms): 12 s on 8 vCPUs (AMD EPYC).", "RPBE relaxation of an element's crystal in our DFT code (2 atoms): 13 s on 8 vCPUs (AMD EPYC).", "searches for lower electronic states, and single points in r²SCAN, PBEsol and RPBE, in our DFT code, 2 runs (120 atoms): 40 to 43 s each on one H200."]}